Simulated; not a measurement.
{"formula": "NdRh2Ge2", "space_group": "I4/mmm", "property": "surface energy and work function", "of": {"face": "(0 0 1)", "termination": "half a plane of Nd, with Ge at 1.31 Å beneath it as cut"}, "method": {"name": "r²SCAN on a slab", "program": "our DFT code", "known_error": "In our r²SCAN tests, work functions were 0.2 eV too low on average and up to 0.7 (37 faces of 16 crystals), and five elements' mean surface energies within 21% of measurement; compounds' are untested."}, "notes": ["The surface stress is rough: in our test on one face of a metal, it went from 0.8 to 1.9 N/m with the mesh and the thickness.", "The cut leaves half of one plane on each side, and a face that ends in a whole plane can have very different values.", "The cut breaks 23.2 Nd–Ge (3.22 Å), 23.2 Nd–Rh (3.34 Å) and 5.8 Ge–Ge (2.62 Å) bonds per nm², for the two new faces together.", "The slab is bare and stoichiometric. A learned potential (PET-OMat) chose its cut and starting positions, from which r²SCAN relaxed it. A reconstruction may have been missed, and no other thickness was tried.", "The remaining notes are on the crystal's structure and ground state.", "Nd is calculated as trivalent, with its 4f electrons held in the core, so their moment and levels are left out. Its PAW file is pslibrary's, regenerated with an added f projector that was set by agreement with VASP."], "caution": "The crystal's structure or ground state is in some doubt; see the notes after the results.", "values": {"surface_energy_J_per_m2": 1.3, "work_function_eV": 2.35, "tensile_surface_stress_averaged_over_directions_N_per_m": 0.6, "outer_atoms_move_out_from_slab_middle_A": {"Nd": -0.47}}, "structure": {"cell": {"a": 4.153, "c": 10.475}, "sites": [["Nd", "2a", 0, 0, 0], ["Rh", "4d", 0, 0.5, 0.25], ["Ge", "4e", 0, 0, 0.375]], "relaxed_in": "r²SCAN", "starting_structure": "a measured one from the Crystallography Open Database", "slab": {"atoms": 30, "thickness_A": 15.7, "surface_cell": {"a": 5.87, "b": 5.87, "gamma": 90.0}}}, "ground_state": {"method": "r²SCAN", "program": "our DFT code", "energy_above_hull_meV_per_atom": 0, "magnetic_order_without_4f_moments": "none"}, "notes_on_the_results": {"notes": ["Another cut of this face gives 1.25 J/m², as the mean of its two sides.", "The remaining notes are on the crystal's structure and ground state.", "Learned potentials relaxed some other structures of this formula and put them higher, and DFT didn't calculate them, so one may still be lower."]}, "run_times": {"this_property": ["The learned potential PET-OMat, first guess at the structure, which DFT may not use (5 atoms): 6 s on 4 vCPUs (AMD EPYC).", "The learned potential PET-OMat, screening and relaxations of candidate slabs, 3 runs (at most 112 atoms): from 23 s (1 face) to 95 s (13 faces) on 16 vCPUs, summing to 2.5 min.", "Our DFT code, r²SCAN relaxation in a fixed cell, 5 runs (cell with vacuum): from 16 s (15 atoms, 81 k-points, 5 steps) to 85 s (40 atoms, 36 k-points, 6 steps) on 16 vCPUs (AMD EPYC), summing to 4.9 min.", "Our DFT code, r²SCAN single point, 4 runs: from 59 s (5 atoms, 2,548 k-points) to 1.7 min (15 atoms, 196 k-points, cell with vacuum) on 4 vCPUs (Intel Xeon), summing to 5.6 min.", "Our DFT code, r²SCAN single point, 6 runs: from 22 s (10 atoms, 1,300 k-points) to 93 s (40 atoms, 70 k-points, cell with vacuum) on 16 vCPUs, summing to 5.9 min.", "Together these used 3.9 vCPU-hours.", "These runs were for 5 cuts of its faces together."]}}